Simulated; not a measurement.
{"subject": "Diffusion of one Mo adatom on monolayer WSe₂ under 3% of biaxial tension", "series": ["Adatoms on monolayer WSe₂ under 3% of biaxial tension, in which the adatom changes", "Mo adatoms on monolayer WSe₂, under strain, in which the biaxial strain changes"], "substrate": "The cell has W₁₆Se₃₂ and one adatom, in 13.59 × 13.59 Å at 60°, and is 18.8 Å high. The sheet is free-standing, with no atom held, and its unstrained r²SCAN+rVV10 lattice constant is 3.299 Å. The clean slab was relaxed in each semilocal method, also from one random shake, which found nothing lower by over 0.02 eV.", "method": {"r²SCAN+rVV10": "Plane-wave PAW in the DFT code, with a cutoff of 450 eV (the middle of a smooth one), 2 × 2 k-points centred on Γ, Gaussian smearing of 0.01 eV extrapolated to zero, and a dipole correction. Spin is collinear, with a free moment. Each site and saddle is converged to 0.03 eV/Å on DFT's own forces, and each saddle's DFT curvature along its path is negative or nearly zero, unless a doubt says otherwise. Forces had an SCF tolerance of 1e-6 eV an atom, which is looser than the default. Each energy had the default, and the program's search for lower electronic states.", "rev-vdW-DF2": "Converged in the same way at its own lattice constant (+0.2%), with a cutoff of 420 eV. Its points began at r²SCAN+rVV10's, and it had no search of its own for other sites or paths.", "PBEsol": "Converged in the same way at its own lattice constant (-0.9%), with a cutoff of 420 eV. Its points began at r²SCAN+rVV10's, and it had no search of its own for other sites or paths.", "HSE06+D3(BJ)": "Single points on r²SCAN+rVV10's structures, at 420 eV, with the search for lower electronic states. D3 has its published weights, under which its coefficients can jump along a path, so the barriers are HSE06's without it. Only each route's highest saddle was repeated.", "search": "The learned potential PET-MAD-S v1.6.0 and then PET-OMat-S v1.0.0, corrected to this case's 50 r²SCAN+rVV10 points, proposed the structures. From 7 unlike places it found 4 sites and traced 8 paths between sites. Exchange with the surface's atoms isn't covered. Every energy here is DFT's, but which sites a saddle joins, and the stability of each point in other directions, rest on that corrected potential.", "left_out": "The energies have no zero-point or thermal part, and no spin–orbit coupling. The cell is neutral, and the surface has no defects but those named."}, "known_errors": ["Against 87 measured barriers on flat faces, mostly of metals, r²SCAN+rVV10's median error is 26% (0.08 eV), more often too high than too low, which misses our mark of 20%. Between cases that share an adatom or a substrate and differ by over 0.1 eV, it has the right order in 169 of 186 pairs, with a mean error of 47% of the mean difference. The measurements have errors too, and those of different laboratories sometimes differ severalfold. Only 9 of them aren't on metals (Ge(001), Si(001), TiO2(110), graphene), and there the median error is 31% (0.09 eV), or 26% in PBEsol.", "Against 26 measured adsorption energies of metal atoms, nearly all on metals, r²SCAN+rVV10's median error is 26% (0.53 eV; always guessing the measured median gives 15%), and it binds too strongly in 21. That misses our mark of 10%.", "A harder search from other starts, begun on another potential, was made for 10 random cases of this sort. It changed 1 of 8 barriers by over 0.03 eV (+0.03 eV), and 1 more had a value in only one of the searches. Rearranged structures are only met by chance, and it met one over 0.1 eV below the usual search's lowest in none of those cases. In one its lowest site was 0.4 eV (15%) higher.", "In 5 random cases on sheets, a wider cell changed barriers by a mean of 0.01 eV (2% of their mean size) and at most 0.02 eV, and adsorption energies by a mean of 0.03 eV (1% of their mean size) and at most 0.08 eV. In 1 case the larger cell gave no barrier."], "meanings": "An adsorption energy is from the clean slab and the free atom, and is negative where the atom binds. A barrier for hopping is the highest saddle on the lowest route that was found from the adatom's lowest site to a copy of it, less that site's energy. A structure counts as rearranged, and not as a site, if an atom of the slab has left its place, or if the adatom lies over 2 Å below where it would touch the slab from above (by covalent radii).", "doubts": ["Some of these results are doubtful; see the notes after them."], "energies_eV": {"adsorption energy": {"r²SCAN+rVV10": -0.967, "rev-vdW-DF2": -1.922, "PBEsol": -2.142, "HSE06+D3(BJ)": -1.075}, "adsorption energy in the rearranged structure": {"r²SCAN+rVV10": -1.858}}, "not_found": ["The barrier for hopping in the easiest direction isn't given in r²SCAN+rVV10, rev-vdW-DF2, PBEsol and HSE06, as r²SCAN+rVV10's lowest route runs below the site from which it starts, by 0.23 eV on the corrected potential, so the atom may be trapped on the way. That route's top lies 0.75, 0.84, 0.89 and 0.72 eV above the site."], "agreement_between_methods": ["The adsorption energy spans 1.175 eV among these 4 methods, or 77% of their mean size.", "They agree on the sign of each energy that more than one of them gives."], "sites_and_saddles_in_r²SCAN+rVV10": {"lowest site": {"nearest_neighbours_A": "1 W at 2.31", "height_over_the_clean_slab's_outermost_atom_A": -0.13, "most_displaced_atom_of_the_slab": "Se, by 0.78 Å", "adatom's_Bader_charge_e": 0.62, "adatom's_Hirshfeld_moment_muB": 0.0, "highest_filled_and_lowest_empty_level_at_the_sampled_k_points_from_the_vacuum_eV": {"r²SCAN+rVV10": [-4.92, -4.31], "HSE06+D3(BJ)": [-5.17, -4.1]}, "atoms_around_the_adatom_A": "Mo 0.00 0.00 0.00; W -1.01 0.58 -1.99; Se 1.23 2.02 0.51; Se -1.13 -2.07 0.51; Se 2.30 -1.33 0.28; Se -2.41 1.39 -0.05; W 2.53 0.77 -1.31; W 0.60 -2.58 -1.31; Se -0.98 -1.61 -3.15; Se 0.90 1.65 -3.15; Se 2.29 -1.32 -2.90; W -2.71 -2.50 -1.50; W 0.81 3.60 -1.50"}, "saddle of the hop, whose barrier isn't given": {"energy_over_the_lowest_site_eV": 0.747, "place": "a hexagon's centre", "nearest_neighbours_A": "1 Se at 2.42, 2 Se at 2.43, 1 W at 2.58, 1 W at 2.59, 1 W at 2.73", "height_over_the_clean_slab's_outermost_atom_A": 0.04, "most_displaced_atom_of_the_slab": "Se, by 0.62 Å", "adatom's_Bader_charge_e": 0.49, "adatom's_Hirshfeld_moment_muB": 1.24, "cell's_moment_muB": 2.0, "highest_filled_and_lowest_empty_level_at_the_sampled_k_points_from_the_vacuum_eV": {"r²SCAN+rVV10": [-4.49, -4.1], "HSE06+D3(BJ)": [-4.71, -3.92]}, "adatom's_rough_share_of_the_motion_along_the_path": 0.32, "atoms_around_the_adatom_A": "Mo 0.00 0.00 0.00; Se 0.01 2.42 0.14; Se -1.85 -1.54 0.28; Se 1.86 -1.54 0.28; W -1.65 1.20 -1.59; W 1.66 1.20 -1.59; W 0.00 -2.34 -1.41; Se 1.61 -0.99 -2.99; Se -1.60 -0.99 -2.99; Se 0.00 2.02 -3.33; Se -3.43 2.00 -0.04; Se 3.44 2.00 -0.03"}, "other site 1": {"energy_over_the_lowest_site_eV": 0.183, "place": "the site above W", "nearest_neighbours_A": "3 Se at 2.79, 1 W at 3.58", "height_over_the_clean_slab's_outermost_atom_A": 1.97, "most_displaced_atom_of_the_slab": "Se, by 0.04 Å", "adatom's_Bader_charge_e": 0.38, "adatom's_Hirshfeld_moment_muB": 4.89, "cell's_moment_muB": 6.0, "highest_filled_and_lowest_empty_level_at_the_sampled_k_points_from_the_vacuum_eV": {"r²SCAN+rVV10": [-4.28, -3.96]}, "atoms_around_the_adatom_A": "Mo 0.00 0.00 0.00; Se 0.00 -1.99 -1.95; Se -1.73 1.00 -1.95; Se 1.73 1.00 -1.95; W 0.00 0.00 -3.58; Se -3.41 -1.96 -1.97; Se 3.41 -1.96 -1.97; Se 0.00 3.94 -1.97"}, "rearranged structure": {"energy_over_the_lowest_site_eV": -0.891, "place": "beneath the surface", "nearest_neighbours_A": "1 Se at 2.36, 2 W at 2.48, 1 Se at 2.53", "height_over_the_clean_slab's_outermost_atom_A": -0.53, "most_displaced_atom_of_the_slab": "Se, by 1.32 Å, with its neighbours 1 Mo at 2.36, 1 W at 2.77 Å", "adatom's_Bader_charge_e": 0.75, "adatom's_Hirshfeld_moment_muB": 0.0, "highest_filled_and_lowest_empty_level_at_the_sampled_k_points_from_the_vacuum_eV": {"r²SCAN+rVV10": [-4.92, -4.46]}, "atoms_around_the_adatom_A": "Mo 0.00 0.00 0.00; Se 0.00 1.68 1.65; W -2.12 -0.11 -1.28; W 2.12 -0.12 -1.28; Se 0.00 0.87 -2.37; Se -1.68 -1.98 0.54; Se 1.69 -1.98 0.54; W 0.00 2.90 -0.83; W 0.00 -3.03 -1.12; Se -3.51 0.95 0.50; Se 3.51 0.95 0.50; Se -1.71 -2.09 -2.82; Se 1.72 -2.09 -2.83"}}, "clean_surface": {"band_edges_on_a_Γ_centred_3x3_mesh_from_the_vacuum_eV": {"r²SCAN+rVV10": [-5.46, -4.14], "HSE06+D3(BJ)": [-5.61, -3.97]}, "the_same_at_the_k_points_of_the_adatom's_runs,_which_can_miss_the_edges": {"r²SCAN+rVV10": [-5.46, -3.9], "HSE06+D3(BJ)": [-5.64, -3.7]}}, "free_atom": {"moment_muB": {"r²SCAN+rVV10": 6.0, "rev-vdW-DF2": 6.0, "PBEsol": 6.0, "HSE06+D3(BJ)": 6.0}}, "notes_on_the_results": {"doubts": ["The search met a structure in which the atom has gone beneath the surface, or displaced or reacted with its atoms, and which is 0.89 eV lower in r²SCAN+rVV10. So any barriers are those of a metastable adatom, and the barrier to that structure, which wasn't calculated, may be lower.", "In r²SCAN+rVV10 a path between sites that is lower than the hop leads down into a rearranged structure, on the corrected potential. It wasn't counted as a hop, so the atom may well sink or react before it hops, and no rates are given.", "For the saddle of the hop, the program warned in HSE06+D3(BJ) that D3's coefficients switch near this geometry, which affects the adsorption energy.", "In r²SCAN+rVV10, rev-vdW-DF2, PBEsol and HSE06+D3(BJ) the spin differs between a site and its saddle. The barrier assumes that it changes freely, and a crossing of the two states elsewhere on the path could lie higher."]}, "run_times": ["r²SCAN+rVV10 scan of a sheet's lattice constant in the DFT code (3 atoms): 15 s on 8 vCPUs (AMD EPYC).", "r²SCAN+rVV10 relaxation of a clean slab (48 atoms): 186 s on 16 vCPUs (AMD EPYC).", "search for sites and paths on the learned potential PET-MAD-S v1.6.0 (49 atoms): 146 s on 8 vCPUs (AMD EPYC).", "r²SCAN+rVV10 single points that steer the search in the DFT code, 11 runs (49 atoms): 103 to 1,484 s each on 16 vCPUs (AMD EPYC, AMD EPYC 9755, Intel Xeon).", "search for sites and paths on the learned potential PET-OMat-S v1.0.0, corrected to the DFT points so far, 5 runs (49 atoms): 144 to 275 s each on 8 vCPUs (AMD EPYC).", "r²SCAN+rVV10 points that settle a minimum, and its search for lower states, in the DFT code, 4 runs (49 atoms): 530 to 1,535 s each on 16 vCPUs (Intel Xeon).", "r²SCAN+rVV10 points that settle a saddle, and its search for lower states, in the DFT code, 2 runs (49 atoms): 528 to 693 s each on 16 vCPUs (AMD EPYC, Intel Xeon).", "r²SCAN+rVV10 single point of a clean slab, with the search for lower states, in the DFT code (48 atoms): 352 s on 16 vCPUs (Intel Xeon).", "r²SCAN+rVV10 states of a free atom in the DFT code (1 atoms): 25 s on 8 vCPUs (AMD EPYC).", "r²SCAN+rVV10 single point of a clean slab, for its band edges, in the DFT code (48 atoms): 9 s on one H200.", "rev-vdW-DF2 scan of a sheet's lattice constant in the DFT code (3 atoms): 22 s on 8 vCPUs (AMD EPYC).", "rev-vdW-DF2 relaxation of a clean slab, 2 runs (48 atoms): 13 to 69 s each on 16 vCPUs (AMD EPYC).", "rev-vdW-DF2 single point of a clean slab, with the search for lower states, in the DFT code (48 atoms): 51 s on 16 vCPUs (AMD EPYC).", "rev-vdW-DF2 states of a free atom in the DFT code (1 atoms): 18 s on 8 vCPUs (AMD EPYC).", "rev-vdW-DF2 points that settle a minimum, and its search for lower states, in the DFT code, 2 runs (49 atoms): 177 to 247 s each on 16 vCPUs (AMD EPYC, Intel Xeon).", "rev-vdW-DF2 points that settle a saddle, and its search for lower states, in the DFT code (49 atoms): 517 s on 16 vCPUs (Intel Xeon).", "PBEsol scan of a sheet's lattice constant in the DFT code (3 atoms): 18 s on 8 vCPUs (AMD EPYC).", "PBEsol relaxation of a clean slab, 2 runs (48 atoms): 8 to 54 s each on 16 vCPUs (AMD EPYC).", "PBEsol single point of a clean slab, with the search for lower states, in the DFT code (48 atoms): 47 s on 16 vCPUs (AMD EPYC).", "PBEsol states of a free atom in the DFT code (1 atoms): 10 s on 8 vCPUs (AMD EPYC).", "PBEsol points that settle a minimum, and its search for lower states, in the DFT code, 2 runs (49 atoms): 216 to 965 s each on 16 vCPUs (Intel Xeon).", "PBEsol points that settle a saddle, and its search for lower states, in the DFT code (49 atoms): 262 s on 16 vCPUs (AMD EPYC).", "HSE06+D3(BJ) single point of a clean slab, with the search for lower states, in the DFT code (48 atoms): 40 s on one H200.", "HSE06+D3(BJ) states of a free atom in the DFT code (1 atoms): 21 s on 8 vCPUs (AMD EPYC).", "HSE06+D3(BJ) single point of a clean slab, for its band edges, in the DFT code (48 atoms): 11 s on one H200.", "HSE06+D3(BJ) single points, with the search for lower states, in the DFT code (49 atoms): 102 s on one H100."]}